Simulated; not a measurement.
{"formula": "Ca2Ir2Zn", "space_group": "C2/c", "property": "relaxed structure and formation energy", "method": {"name": "r²SCAN", "program": "dft", "known_error": "On alloys and other crystals with few anions or none in our tests, it missed measured formation enthalpies by 0.05 eV per atom and volumes by 1.5% on average. Its competing phases and elements may have used any of our builds. Put on one zero, their energies agreed within 0.13 meV per atom in nine of ten, but about one magnetic run in fifty ended in another state."}, "notes": ["A learned potential took the relaxation's first steps, and DFT finished it. No distortion of lower symmetry was looked for, except any that an order of spins or orbitals brings, so the crystal may be unstable against one.", "The values with spin–orbit coupling rest on a further run, with no atom moved and the spins started along c. All the others leave it out.", "The hull is built from a list of measured and predicted phases of these elements, in the same method. Most of those were relaxed by a learned potential and then loosely by DFT, which in a few left the potential's cell as it was.", "In our tests the cohesive energies of 22 transition metals missed by 0.4 eV per atom on average, and a compound carries its elements' errors in proportion.", "The states at the Fermi level are averaged over about 0.1 eV.", "The formation energy is relative to fcc Ca, fcc Ir and hcp Zn.", "The magnetic orders were compared without spin–orbit coupling, which is strong on Ir, and can change which is lowest."], "caution": "Some of these results are doubtful; see the notes after them.", "values": {"formation_energy_eV_per_atom": -0.45, "energy_above_hull_meV_per_atom": 68, "cohesive_energy_eV_per_atom": 4.43, "band_gap_eV": 0.0, "states_at_fermi_level_per_eV_per_atom": 0.47, "unenhanced_sommerfeld_coefficient_mJ_per_K2_per_mol_of_atoms": 1.12, "density_g_per_cm3": 8.55, "volume_Å3_per_atom": 20.59, "magnetic_order": "ferromagnetic", "kind_of_order_is_decided_in_this_method": false, "net_moment_μB_per_formula_unit": 0.6, "formation_energy_with_spin_orbit_eV_per_atom": -0.441, "band_gap_with_spin_orbit_eV": 0.0, "states_at_fermi_level_with_spin_orbit_per_eV_per_atom": 0.56, "dimensions_of_bonding": 3, "is_polar": false, "nearest_neighbours_Å": {"Ir–Ir": 2.52, "Ir–Zn": 2.54, "Ca–Ir": 2.98}, "neighbours": {"Ca": "6 Ir at 2.98 to 3.15 Å, 4 Zn at 3.17 to 3.52 Å and 5 Ca at 3.53 to 3.63 Å", "Ir": "2 Ir at 2.52 and 2.95 Å, 2 Zn at 2.54 and 2.57 Å and 6 Ca at 2.98 to 3.15 Å", "Zn": "4 Ir (2 at 2.54 and 2 at 2.57 Å) and 8 Ca at 3.17 to 3.52 Å [distorted icosahedron]"}, "lowest_mixture_of_other_formulas": [{"formula": "Ca2Ir3Zn", "space_group": "Pmna", "share_of_atoms": 0.525, "formation_energy_eV_per_atom": -0.571, "structure_is_from": "our own calculations"}, {"formula": "Ca4Ir3Zn3", "space_group": "Cm", "share_of_atoms": 0.375, "formation_energy_eV_per_atom": -0.494, "structure_is_from": "our own calculations"}, {"formula": "Ca3Ir", "space_group": "Pnma", "share_of_atoms": 0.1, "formation_energy_eV_per_atom": -0.327, "structure_is_from": "Alexandria"}], "energy_above_that_mixture_meV_per_atom": 68}, "structure": {"cell": {"a": 9.359, "b": 5.636, "c": 7.993, "beta": 102.42}, "sites": [["Ca", "8f", 0.1508, 0.1369, 0.1503], ["Ir", "8f", 0.1346, 0.361, 0.5074], ["Zn", "4e", 0, 0.6044, 0.25]], "relaxed_in": "r²SCAN", "before_relaxation": {"source": "a calculated one from the Alexandria database", "space_group": "C2/c", "cell": {"a": 9.533, "b": 5.653, "c": 8.013, "beta": 102.85}, "sites": [["Ca", "8f", 0.1505, 0.1383, 0.1498], ["Ir", "8f", 0.1353, 0.3593, 0.5083], ["Zn", "4e", 0, 0.6098, 0.25]]}}, "notes_on_the_results": {"notes": ["Another structure of this formula, one from OQMD in space group Immm, lies 45 meV per atom below the crystal. That structure has a formation energy of −0.494 eV per atom and 20.4 Å³ per atom, and is listed with 5 atoms in its primitive cell. On its own mesh of k-points, that structure's gap is zero in r²SCAN.", "The magnetic order is undecided, since the lowest states are too close to rank with confidence. DFT often gives a metal weak moments that the real one lacks, so this one's may not be real."]}, "run_times": {"relaxation_and_ground_state": ["The learned potential PET-MAD, first guess at the structure, which DFT may not use (10 atoms): 9 s on 4 vCPUs (AMD EPYC).", "r²SCAN single point, 2 runs (10 atoms): 19 s (48 k-points, spin-polarised) and 30 s (245 k-points, light settings) on 4 vCPUs (Intel Xeon).", "r²SCAN single point, 12 runs (spin-polarised): from 15 s (10 atoms, 245 k-points, light settings) to 54 s (10 atoms, 405 k-points) on 16 vCPUs (Intel Xeon), summing to 6.0 min.", "r²SCAN relaxation (10 atoms, 196 k-points, spin-polarised, 5 steps): 25 s on 16 vCPUs (Intel Xeon).", "r²SCAN single point, 2 runs (10 atoms, 245 k-points, spin-polarised, light settings): 77 s to 2.1 min each on 16 vCPUs (Intel Xeon).", "r²SCAN single point with band energies (10 atoms, 405 k-points, bands at 297 k-points, spin-polarised): 51 s on 16 vCPUs (Intel Xeon).", "r²SCAN single point with density of states (10 atoms, 90 k-points, 720-point k-mesh for the density of states, spin-polarised): 45 s on 16 vCPUs (Intel Xeon).", "r²SCAN+SOC single point with density of states (10 atoms, 90 k-points, 720-point k-mesh for the density of states): 2.4 min on 16 vCPUs (Intel Xeon).", "Together these used 3.8 vCPU-hours."]}}